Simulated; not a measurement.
{"formula": "Au7Ga2", "space_group": "P-62m", "property": "orbital make-up of the electronic states", "method": {"name": "r²SCAN, with Löwdin's projections of the states", "program": "our DFT code", "known_error": "In our tests on 61 crystals, our DFT code and VASP agreed within 0.05 eV on a centre and 1 point on a share nine times in ten, but another choice of orbitals often changes a share by 10 to 60% of itself, and typically moves a centre by 0.1 eV, or by 0.3 for an early metal's d and 0.7 for a metal's p."}, "notes": ["Our DFT code projects the states on free atoms' orbitals, made orthogonal by Löwdin's method, and our own script averages over energy, so counts and shares are approximate.", "A shell's centre is the mean energy of the middle 80% of its filled states, over all its element's atoms, and its marks are the means around their 10% and 90% points. Its count includes its share of the bonds, so a formally empty shell has one too.", "Energies are from the Fermi level, and states are counted down to −12 eV, or −17 for Ga 4s and Ga 4p. A shell may have gaps between its marks, so its centre is a mean and needn't be a level. Weight in a distant band can pull a mark far out, and the centre too.", "Densities of states are of both spins, and are converged to about 5%, except beside narrow peaks and in dips. Those at the Fermi level are averaged over about 0.1 eV, so beside a steep edge they take in its tail.", "The rest of the states lies in shells that aren't named, such as most elements' outer s, or in no orbital, as between the atoms. Most metals' empty p shells aren't projected on, so their neighbours' counts and shares take in part of that weight.", "These states are calculated without spin–orbit coupling, which would split Au 5d."], "structure": {"cell": {"a": 7.724, "c": 8.97}, "sites": [["Au", "1a", 0, 0, 0], ["Au", "2d", "1/3", "2/3", 0.5], ["Au", "3f", 0.3694, 0, 0], ["Au", "3g", 0.7278, 0, 0.5], ["Au", "6i", 0.3569, 0, 0.33], ["Au", "6i", 0.6828, 0, 0.168], ["Ga", "2e", 0, 0, 0.3045], ["Ga", "4h", "1/3", "2/3", 0.1904]], "relaxed_in": "r²SCAN", "starting_structure": "a measured one from the Crystallography Open Database"}, "values": {"filled_shells": {"Au 5d": {"electrons_per_atom": 9.7, "centre_eV": -4.7, "lower_mark_eV": -6.6, "upper_mark_eV": -2.8}, "Ga 4s": {"electrons_per_atom": 1.4, "centre_eV": -6.76, "lower_mark_eV": -9.8, "upper_mark_eV": -1.0}, "Ga 4p": {"electrons_per_atom": 2.5, "centre_eV": -4.42, "lower_mark_eV": -7.8, "upper_mark_eV": -0.7}}, "states_at_the_fermi_level_per_eV_per_atom": 0.23, "mean_states_per_eV_per_atom_in_ranges_from_the_fermi_level": {"−1.5 to 0 eV": 0.31, "−0.3 to 0 eV": 0.27, "0 to 0.3 eV": 0.2, "0 to 1.5 eV": 0.26}, "shares_at_the_fermi_level_percent": {"Ga 4p": 31, "Au 5d": 26, "Ga 4s": 11, "the rest": 32}, "states_at_the_fermi_level_per_eV_per_atom_of_its_element": {"Au 5d": 0.077, "Ga 4s": 0.12, "Ga 4p": 0.33}}, "ground_state": {"method": "r²SCAN", "program": "our DFT code", "energy_above_hull_meV_per_atom": 27, "magnetic_order": "none"}, "notes_on_the_results": {"notes": ["Within 1.5 eV of the Fermi level the density of states, per eV and atom and averaged over about 0.1 eV, is highest (0.35) at −1.15 eV. Within 1.5 eV of the Fermi level it is lowest (0.20) at +0.20 eV."]}, "run_times": {"this_property": ["Our DFT code, r²SCAN single point with density of states (27 atoms, 144 k-points, 800-point k-mesh for the density of states): 2.9 min on 16 vCPUs (AMD EPYC)."]}}